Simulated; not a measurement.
{"formula": "Ba2VO3F", "space_group": "Pmmn", "property": "phonon spectrum", "method": {"name": "harmonic phonons by finite displacements in r²SCAN+U", "program": "The DFT code for the forces and phonopy 4.13 for the interpolation, with our own scripts for the force constants and sums", "known_error": "In our tests of r²SCAN on magnetic insulators, mostly with a U, the highest optical frequency at Γ, without any longitudinal shift, was typically 1% from the measured one and at worst 35% (17 crystals), and the entropy, which lacks the spins' part, up to 22% too low (4)."}, "notes": ["The force constants are from frozen waves at 8 distinct wavevectors, on a superlattice that is at least 7 Å across.", "Its magnetic state has less symmetry than its space group, as has any distortion that comes with it, which can split modes, and where it makes two kinds of one named point, the softer is listed.", "The LO–TO splitting is from Born charges and ε∞ found by perturbation theory with PBEsol+U, on the crystal as relaxed in PBEsol+U, with a U of 2.4 eV on V, so the longitudinal modes and the highest frequency are less sure than the rest.", "The optical frequencies at Γ are without the shift of the longitudinal modes.", "The sums over the modes are given whether or not the crystal survives to each temperature, and leave out anharmonicity, thermal expansion and the spins' part.", "An instability between the calculated wavevectors could be missed, as could a weak one to a uniform strain.", "The Debye temperature is that of a Debye spectrum with the same mean frequency, and can lie far from the usual one, which rests on the sound waves.", "Wavevectors q are in the reciprocal axes of the conventional cell.", "The remaining notes are on the crystal's structure and ground state.", "In our tests on oxides, the gap in r²SCAN with a U missed measured ones by 0.5 eV on average, and was about as often too wide as too narrow.", "r²SCAN+U can choose the wrong magnetic order, or give one to a crystal that really has none.", "With a U, an order of the d orbitals can distort a crystal far more than it really does."], "caution": "Some of these results are doubtful; see the notes after them.", "structure": {"origin_choice": 2, "cell": {"a": 3.929, "b": 4.168, "c": 13.576}, "sites": [["Ba", "2a", 0.25, 0.25, 0.1064], ["Ba", "2a", 0.25, 0.25, 0.3774], ["V", "2a", 0.25, 0.25, 0.7672], ["O", "2a", 0.25, 0.25, 0.9054], ["O", "2b", 0.25, 0.75, 0.2565], ["O", "2b", 0.25, 0.75, 0.752], ["F", "2a", 0.25, 0.25, 0.5826]], "relaxed_in": "r²SCAN+U (U = 1 eV on V)", "starting_structure": "a calculated one from the Open Quantum Materials Database"}, "values": {"has_imaginary_modes": false, "highest_frequency_cm-1": 672, "optical_frequencies_at_gamma_cm-1": [39, 43, 67, 82, 83, 92, 96, 115, 151, 151, 152, 156, 157, 174, 177, 179, 182, 182, 188, 222, 228, 248, 253, 257, 266, 298, 298, 342, 342, 357, 357, 435, 436, 436, 453, 487, 487, 623, 640], "highest_longitudinal_frequency_at_gamma_cm-1": 668, "frequencies_at_zone_boundary_cm-1": {"q = (0, 0, 1/2)": [21, 24, 30, 30, 49, 63, 72, 81, 86, 90, 145, 150, 150, 151, 152, 156, 177, 182, 182, 183, 189, 191, 231, 249, 252, 258, 266, 284, 299, 307, 342, 342, 357, 357, 436, 436, 453, 462, 487, 487, 640, 672], "q = (0, 1/2, 0)": [77, 77, 82, 82, 86, 86, 99, 99, 114, 114, 135, 135, 154, 154, 158, 158, 179, 179, 192, 192, 210, 210, 243, 243, 283, 283, 291, 291, 326, 326, 361, 361, 372, 372, 442, 442, 483, 483, 530, 530, 616, 616], "q = (0, 1/2, 1/2)": [77, 77, 86, 86, 88, 88, 91, 91, 116, 116, 137, 137, 154, 154, 158, 158, 177, 177, 193, 193, 210, 210, 243, 243, 283, 283, 291, 291, 326, 326, 361, 361, 373, 373, 441, 441, 483, 483, 530, 530, 616, 616], "q = (1/2, 0, 0)": [83, 83, 86, 86, 88, 88, 104, 104, 119, 119, 144, 144, 150, 150, 156, 156, 175, 175, 206, 206, 207, 207, 248, 248, 299, 299, 314, 314, 326, 326, 333, 333, 392, 392, 406, 406, 456, 456, 553, 553, 661, 661], "q = (1/2, 0, 1/2)": [83, 83, 88, 88, 90, 90, 101, 101, 118, 118, 140, 140, 156, 156, 159, 159, 171, 171, 206, 206, 207, 207, 248, 248, 299, 299, 314, 314, 326, 326, 333, 333, 392, 392, 406, 406, 455, 455, 553, 553, 661, 661], "q = (1/2, 1/2, 0)": [95, 95, 103, 103, 110, 110, 114, 114, 117, 117, 122, 122, 146, 146, 155, 155, 174, 174, 194, 194, 210, 210, 221, 221, 245, 245, 292, 292, 343, 343, 348, 348, 389, 389, 430, 430, 482, 482, 551, 551, 668, 669], "q = (1/2, 1/2, 1/2)": [95, 95, 102, 102, 108, 108, 115, 115, 117, 117, 126, 126, 149, 149, 154, 154, 170, 171, 195, 195, 210, 210, 220, 220, 244, 244, 292, 292, 343, 343, 348, 348, 389, 389, 430, 430, 481, 482, 551, 552, 669, 669]}, "dispersion_cm-1": {"(ζ, 0, 0)": {"ζ = 0": [0, 0, 0, 39, 43, 67, 82, 83, 92, 96, 115, 151, 152, 156, 157, 174, 177, 179, 180, 182, 188, 192, 222, 228, 249, 253, 266, 266, 298, 298, 342, 342, 357, 409, 435, 436, 436, 453, 487, 614, 623, 640], "ζ = 1/4*": [49, 57, 66, 69, 78, 87, 89, 99, 106, 121, 123, 136, 150, 152, 154, 155, 174, 175, 190, 192, 206, 222, 224, 238, 270, 273, 285, 288, 317, 322, 335, 335, 412, 414, 418, 423, 423, 431, 535, 586, 648, 649], "ζ = 1/2": [83, 83, 86, 86, 88, 88, 104, 104, 119, 119, 144, 144, 150, 150, 156, 156, 175, 175, 206, 206, 207, 207, 248, 248, 299, 299, 314, 314, 326, 326, 333, 333, 392, 392, 406, 406, 456, 456, 553, 553, 661, 661]}, "(0, ζ, 0)": {"ζ = 0": [0, 0, 0, 39, 43, 71, 82, 83, 92, 96, 115, 151, 151, 156, 157, 160, 174, 179, 182, 183, 188, 216, 222, 228, 249, 253, 257, 266, 298, 298, 342, 357, 357, 415, 435, 436, 453, 487, 487, 529, 623, 640], "ζ = 1/4*": [50, 55, 63, 66, 84, 85, 90, 91, 100, 114, 121, 136, 151, 153, 153, 157, 177, 179, 186, 193, 202, 209, 219, 238, 266, 267, 271, 278, 321, 326, 344, 345, 407, 413, 417, 431, 485, 485, 487, 539, 619, 620], "ζ = 1/2": [77, 77, 82, 82, 86, 86, 99, 99, 114, 114, 135, 135, 154, 154, 158, 158, 179, 179, 192, 192, 210, 210, 243, 243, 283, 283, 291, 291, 326, 326, 361, 361, 372, 372, 442, 442, 483, 483, 530, 530, 616, 616]}, "(0, 0, ζ)": {"ζ = 0": [0, 0, 0, 39, 43, 67, 82, 83, 92, 96, 125, 151, 151, 152, 156, 157, 174, 177, 182, 183, 188, 208, 222, 249, 253, 257, 266, 286, 298, 306, 342, 342, 357, 357, 436, 436, 453, 459, 487, 487, 640, 668], "ζ = 1/4*": [13, 14, 28, 36, 38, 70, 82, 82, 84, 92, 135, 150, 151, 152, 155, 156, 177, 177, 182, 182, 189, 200, 227, 249, 253, 257, 266, 285, 299, 306, 342, 342, 357, 357, 436, 436, 453, 460, 487, 487, 640, 670], "ζ = 1/2": [21, 24, 30, 30, 49, 63, 72, 81, 86, 90, 145, 150, 150, 151, 152, 156, 177, 182, 182, 183, 189, 191, 231, 249, 252, 258, 266, 284, 299, 307, 342, 342, 357, 357, 436, 436, 453, 462, 487, 487, 640, 672]}}, "density_of_states": {"bin_width_cm-1": 40, "percent_of_modes": [1, 5, 17, 13, 10, 10, 6, 6, 8, 3, 6, 4, 1, 3, 1, 2, 3]}, "mean_frequency_cm-1": 257, "mean_frequency_by_element_cm-1": {"Ba": 111, "V": 294, "O": 370, "F": 177}, "debye_temperature_of_the_mean_frequency_K": 494, "widest_gap_cm-1": 0, "zero_point_energy_meV_per_atom": 47.9, "vibrational_free_energy_meV_per_atom": {"50 K": 48, "100 K": 45, "200 K": 31, "298 K": 8, "600 K": -102, "1000 K": -306}, "vibrational_entropy_J_per_K_mol_atoms": {"50 K": 2.3, "100 K": 8.0, "200 K": 18.5, "298 K": 26.5, "600 K": 42.5, "1000 K": 54.9}, "isochoric_heat_capacity_J_per_K_mol_atoms": {"50 K": 5.0, "100 K": 11.6, "200 K": 18.5, "298 K": 21.4, "600 K": 23.9, "1000 K": 24.6}, "isochoric_specific_heat_at_298_K_J_per_g_K": 0.381, "mean_on_site_force_constant_N_per_m": {"Ba": 118, "V": 312, "O": 148, "F": 39}, "rms_displacement_along_one_axis_at_298_K_Å": null, "rms_displacement_along_one_axis_at_0_K_Å": null, "rms_displacement_by_axis_at_298_K_Å": null}, "ground_state": {"method": "r²SCAN+U", "program": "dft", "energy_above_hull_meV_per_atom": 5, "magnetic_order": "antiferromagnetic"}, "notes_on_the_results": {"notes": ["No mode is imaginary at the wavevectors that were calculated. Between them the interpolation dips to 5i cm⁻¹ in a few modes, which is probably its own error.", "The zone's boundary is listed only where a wave doubles the cell. The softest mode there has 70% of its kinetic energy on Ba, 13% on V and 13% on O, and moves the atoms mostly along a.", "The spectrum has no gap wider than 6 cm⁻¹.", "The displacements are unsettled and may be far off, and the sums at 50 to 200 K are less sure than the rest, since they rest on the longest waves, which the interpolation makes too soft.", "The forces are those of its calculated antiferromagnetic order at 0 K.", "Its d or f orbitals are ordered, and how its modes split depends on which of their states the search found.", "The dispersion's lines are in the reciprocal axes of the conventional cell, and run from Γ up to the wave that doubles the primitive cell. A point with * is interpolated, which is least sure for the lowest branches, and can make a real mode imaginary. At ζ = 0 the longitudinal modes have their shift for that direction. On a superlattice under 10 Å across, a low mode with * can be off by half or more, as one was in our test of HfVGe. The moments make some equivalent directions unlike. Each line is only one of those, and its indices don't say which. Here the interpolation may well make the lowest modes too soft.", "The remaining notes are on the crystal's structure and ground state.", "The crystal's relaxation began in space group P4/nmm with 14 atoms in the primitive cell, and didn't keep that symmetry.", "The lowest calculated mixture of competing phases rests on the fitted energy of V, with which that metal's compounds are usually off by 0.1 eV for each of its atoms, and seldom by over 0.3. Alloys and other metal-rich compounds of V are left out in r²SCAN+U, and one of them might lower the mixture."]}, "run_times": {"this_property": ["r²SCAN+U single point, 379 runs (spin-polarised): from 29 s (28 atoms, 64 k-points) to 5.5 min (56 atoms, 32 k-points) on 16 vCPUs, summing to 15 h.", "PBEsol+U single point, 2 runs (28 atoms, 24 k-points, spin-polarised): 17 to 22 s each on 16 vCPUs (Intel Xeon).", "PBEsol+U search for the lowest filling of the orbitals (28 atoms, 9 k-points, spin-polarised, light settings): 2.7 min on 4 vCPUs (Intel Xeon).", "PBEsol+U relaxation, 2 runs (28 atoms, spin-polarised): 29 s (100 k-points, 2 steps) and 43 s (24 k-points, 9 steps) on 16 vCPUs.", "PBEsol+U single point with band energies, 3 runs (28 atoms, 100 k-points, spin-polarised): from 63 s (bands at 70 k-points) to 1.9 min (bands at 51 k-points) on 16 vCPUs, summing to 4.4 min.", "PBEsol+U DFPT permittivity and Born charges with their ground state (28 atoms, 60 k-points, 240-point k-mesh for the field's response in a reduced basis, spin-polarised): 18 min on 32 vCPUs (Intel Xeon).", "phonopy, phonon spectrum and thermal properties from given force constants (14 atoms): 6 s on 4 vCPUs (AMD EPYC).", "phonopy, phonon density of states from given force constants (14 atoms): 3 s on 4 vCPUs (AMD EPYC).", "phonopy, phonon dispersion from given force constants (14 atoms): 2 s on 4 vCPUs (AMD EPYC).", "Together these used 251 vCPU-hours."]}}